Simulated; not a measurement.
{"formula": "SrNiZn2", "space_group": "R-3m", "property": "relaxed structure and formation energy", "method": {"name": "r²SCAN", "program": "dft", "known_error": "On alloys and other crystals with few anions or none in our tests, it missed measured formation enthalpies by 0.05 eV per atom and volumes by 1.5% on average. Its competing phases and elements may have used any of our builds. Put on one zero, their energies agreed within 0.13 meV per atom in nine of ten, but about one magnetic run in fifty ended in another state."}, "notes": ["A learned potential took the relaxation's first steps, and DFT finished it. No distortion of lower symmetry was looked for, except any that an order of spins or orbitals brings, so the crystal may be unstable against one.", "The hull is built from a list of measured and predicted phases of these elements, in the same method. Most of those were relaxed by a learned potential and then loosely by DFT, which in a few left the potential's cell as it was.", "In our tests the cohesive energies of 22 transition metals missed by 0.4 eV per atom on average, and a compound carries its elements' errors in proportion.", "The states at the Fermi level are averaged over about 0.1 eV.", "The formation energy is relative to fcc Sr (ferromagnetic in r²SCAN, unlike the real metal; the moments lower that metal by about 8 meV per Sr atom), ferromagnetic fcc Ni and hcp Zn."], "structure": {"cell": {"a": 4.202, "c": 16.268}, "sites": [["Sr", "3a", 0, 0, 0], ["Ni", "3b", 0, 0, 0.5], ["Zn", "6c", 0, 0, 0.1924]], "relaxed_in": "r²SCAN", "before_relaxation": {"source": "a calculated one from the Alexandria database", "space_group": "R-3m", "cell": {"a": 4.251, "c": 16.368}, "sites": [["Sr", "3a", 0, 0, 0], ["Ni", "3b", 0, 0, 0.5], ["Zn", "6c", 0, 0, 0.1953]]}}, "values": {"formation_energy_eV_per_atom": -0.225, "energy_above_hull_meV_per_atom": 26, "cohesive_energy_eV_per_atom": 2.57, "band_gap_eV": 0.0, "states_at_fermi_level_per_eV_per_atom": 0.51, "unenhanced_sommerfeld_coefficient_mJ_per_K2_per_mol_of_atoms": 1.2, "density_g_per_cm3": 5.55, "volume_Å3_per_atom": 20.73, "magnetic_order": "none", "dimensions_of_bonding": 3, "is_polar": false, "nearest_neighbours_Å": {"Ni–Zn": 2.46, "Sr–Zn": 3.13}, "neighbours": {"Sr": "8 Zn (2 at 3.13 and 6 at 3.34 Å) and 6 Ni at 3.64 Å", "Ni": "6 Zn at 2.46 Å and 6 Sr at 3.64 Å [icosahedron]", "Zn": "3 Ni at 2.46 Å, 3 Zn at 2.57 Å and 4 Sr (1 at 3.13 and 3 at 3.34 Å)"}, "lowest_mixture_of_other_formulas": [{"formula": "SrNi2Zn3", "space_group": "Cmcm", "share_of_atoms": 0.75, "formation_energy_eV_per_atom": -0.267, "structure_is_from": "OQMD"}, {"formula": "SrZn", "space_group": "Pnma", "share_of_atoms": 0.25, "formation_energy_eV_per_atom": -0.201, "structure_is_from": "the Materials Project"}], "energy_above_that_mixture_meV_per_atom": 26}, "notes_on_the_results": {"notes": ["Another structure of this formula, one from OQMD in space group Cmcm, lies 8 meV per atom below the crystal. That structure has a formation energy of −0.232 eV per atom and 20.0 Å³ per atom, and is listed with 8 atoms in its primitive cell. On its own mesh of k-points, that structure's gap is zero in r²SCAN.", "No lower state came from starting with parallel or opposed spins."]}, "run_times": {"relaxation_and_ground_state": ["The learned potential PET-OMat, first guess at the structure, which DFT may not use (4 atoms): 7 s on 4 vCPUs (AMD EPYC).", "r²SCAN single point, 7 runs: from 3 s (4 atoms, 500 k-points, light settings) to 8 s (8 atoms, 392 k-points, spin-polarised, light settings) on 4 vCPUs (AMD EPYC), summing to 33 s.", "r²SCAN single point, 2 runs (8 atoms, spin-polarised, light settings): 9 s (250 k-points) and 13 s (392 k-points) on 16 vCPUs (Intel Xeon).", "r²SCAN relaxation (4 atoms, 500 k-points, 5 steps): 6 s on 4 vCPUs (AMD EPYC).", "r²SCAN relaxation (4 atoms, 2,560 k-points, 5 steps): 12 s on 16 vCPUs (Intel Xeon).", "r²SCAN single point with band energies (4 atoms, 675 k-points, bands at 264 k-points): 8 s on 4 vCPUs (AMD EPYC).", "Together these used 13 vCPU-minutes."]}}